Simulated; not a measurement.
{"formula": "RbAgMn2Br8", "space_group": "P-3", "property": "Bader charges", "method": {"name": "r²SCAN+U+rVV10 (U = 1.7 eV on Mn), with Bader's analysis of the density", "program": "our DFT code", "known_error": "In our tests on over 100 crystals, our DFT code's and VASP's mean charges of an element differed by 0.01 e in the median, and by about 0.3 e at most, in perchlorates, where our DFT code's match a calculation with all the electrons."}, "notes": ["Sites are numbered by element in the order of the structure's list, and are given only where an element's atoms differ by 0.05 e or more.", "A Bader charge is not an oxidation state: in a salt it's usually smaller, and in an alloy it also counts how the atoms share the space.", "Our own script averages the atoms' charges, and gives any maximum of the density on a bond between two like atoms of a non-metal or metalloid to those atoms.", "Electrons between the atoms, as in an electride, count as an atom's unless the density has a maximum there.", "The remaining notes are on the crystal's structure and ground state.", "r²SCAN+U+rVV10 can choose the wrong magnetic order, or give one to a crystal that really has none."], "caution": "The crystal's structure or ground state is in some doubt; see the notes after the results.", "structure": {"cell": {"a": 6.702, "c": 9.269}, "sites": [["Rb", "1a", 0, 0, 0], ["Ag", "1b", 0, 0, 0.5], ["Mn", "2d", "1/3", "2/3", 0.261], ["Br", "2d", "1/3", "2/3", -0.002], ["Br", "6g", -0.0256, 0.3073, 0.3279]], "relaxed_in": "r²SCAN+U+rVV10 (U = 1.7 eV on Mn)", "starting_structure": "a calculated one from the Alexandria database"}, "values": {"mean_charges_e": {"Rb": 0.88, "Ag": 0.7, "Mn": 1.32, "Br": -0.53}, "charges_of_unlike_sites_e": {"Br1": -0.61, "Br2": -0.5}, "mean_basin_volumes_Å3": {"Rb": 30.0, "Ag": 16.7, "Mn": 14.4, "Br": 35.6}}, "ground_state": {"method": "r²SCAN+U+rVV10", "program": "our DFT code", "energy_above_hull_meV_per_atom": 96, "magnetic_order": "ferrimagnetic"}, "notes_on_the_results": {"notes": ["The remaining notes are on the crystal's structure and ground state.", "The Mn ions lie on a symmetry axis and, by a rough count from the net moment, may have their d level partly filled, and no run started from a Jahn–Teller distortion that alternates from ion to ion. So r²SCAN+U+rVV10 could have missed a gap that needs such a distortion, or an order of the orbitals or charges.", "The crystal comes out as a metal with its U, which suits insulators: a U favours moments, and an order of charges or orbitals that would open a gap can be missed."]}, "run_times": {"this_property": ["Our DFT code, r²SCAN+U+rVV10 single point with Bader charges (12 atoms, 288 k-points, spin-polarised): 84 s on 16 vCPUs (Intel Xeon)."]}}